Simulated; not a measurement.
{"formula": "SrCaCu2F8", "space_group": "I-4", "property": "lattice thermal conductivity", "of": {"temperature_K": 300}, "method": {"name": "the phonons' Boltzmann equation with three-phonon, four-phonon and isotope scattering but none by spins, and wave-like tunnelling between branches, on forces from r²SCAN", "program": "The DFT code, phono3py 4.13 and FourPhonon 1.3, with our own scripts for the force constants", "known_error": "In our test of r²SCAN near 300 K on 7 crystals with such strongly damped phonons, it was typically a factor of 1.4 from the measured value, and mostly too low. None of those was a metal or a magnet, or held hydrogen."}, "notes": ["Sr and Ca are ordered here on sites with like surroundings, over which a real sample may mix them at random. The conductivity is the ordered model's. Scattering by disorder is left out, so the disordered alloy's may be several times lower, above all where it mixes unlike masses.", "The conductivity is a mean over directions, for the perfect lattice as it is at 0 K, whether or not that survives to this temperature.", "The force constants were fitted to the forces in 118 randomly displaced supercells, with Born charges found by perturbation theory with PBEsol+U, on the crystal as relaxed in that, with a U of 7 eV on Cu.", "The forces are those of the ferrimagnetic state that was calculated, at 0 K. Heat that the spins carry is left out, and so is their scattering of phonons. That scattering would lower the lattice's part, above all where the spins are disordered. In our test at 300 K, MnF₂, MnO and MnTe, and NiO and Fe₂O₃ with a U, came out at 0.7 to 1.4 times their measured conductivities, but Cr₂O₃ at 3.4 times.", "The strongest bonds set the cubic forces' share, which says little of a loosely held atom.", "The carriers' medians are weighted by the heat that each mode carries, and that of the free path needn't be the product of the other two. These medians follow whichever modes still carry the heat, so more scattering can raise them.", "Branches are counted from the lowest at each wavevector.", "The phonons' mesh has 810 wavevectors, and a listed mode's share of the heat is that of all its equivalent wavevectors together. The modes nearest Γ also stand for the longer waves that the mesh misses, so their shares, and those of the lowest frequencies, depend on the mesh. The four-phonon rates are sampled at random, so the lifetime and share of a mode that is scattered mostly that way can be far off.", "Tunnelling between branches is in the conductivity, and is left out of the shares of the heat and of the medians.", "An element's sites are numbered in the order in which the structure lists them.", "The heat capacity and the diffusivity too are the vibrations' alone.", "Wavevectors q are in the reciprocal axes of the conventional cell.", "The remaining notes are on the crystal's structure and ground state.", "r²SCAN can choose the wrong magnetic order, or give one to a crystal that really has none."], "caution": "Some of these results are doubtful; see the notes after them.", "structure": {"cell": {"a": 5.539, "c": 10.559}, "sites": [["Sr", "2a", 0, 0, 0], ["Ca", "2c", 0, 0.5, 0.25], ["Cu", "2b", 0, 0, 0.5], ["Cu", "2d", 0, 0.5, 0.75], ["F", "8g", 0.1286, 0.2946, 0.4405], ["F", "8g", 0.1558, 0.7864, 0.8034]], "relaxed_in": "r²SCAN", "starting_structure": "a calculated one from the Alexandria database"}, "values": {"conductivity_W_per_m_K": 1.9, "conductivity_by_axis_W_per_m_K": {"a": 2.0, "b": 2.0, "c": 1.5}, "isotopically_pure_conductivity_W_per_m_K": 1.9, "conductivity_in_100_nm_grains_W_per_m_K": 1.7, "conductivity_by_axis_within_one_100_nm_grain_W_per_m_K": {"a": 1.8, "b": 1.8, "c": 1.4}, "frequency_below_which_heat_is_carried_in_100_nm_grains_cm-1": {"50%": 55, "90%": 192}, "percent_of_heat_by_the_lowest_three_branches_in_100_nm_grains": 63, "lattice_thermal_diffusivity_mm2_per_s": 0.7, "isochoric_heat_capacity_MJ_per_m3_K": 2.68, "heat_carriers": {"median_free_path_nm": 13, "median_speed_km_per_s": 2.4, "median_lifetime_ps": 4.0, "percent_of_heat_capacity_that_carries_half_the_heat": 0.53}, "frequency_below_which_heat_is_carried_cm-1": {"50%": 47, "90%": 170}, "percent_of_heat_by_frequency_cm-1": {"0 to 25": 16, "25 to 50": 39, "50 to 75": 15, "75 to 100": 7, "100 to 125": 7, "125 to 150": 4, "150 to 175": 3, "175 to 200": 2, "200 to 225": 1, "225 to 250": 1, "over 250": 5}, "percent_of_heat_by_branch": {"1": 19, "2": 27, "3": 24, "4": 3, "5": 2, "6": 3, "7 to 36": 23}, "modes_that_carry_the_most_heat": [{"branch": 3, "at": "q = (1/9, 0, 0)", "equivalent_wavevectors": 4, "frequency_cm-1": 38, "speed_km_per_s": 5.7, "lifetime_ps": 11, "percent_of_heat": 6.5}, {"branch": 3, "at": "q = (1/9, 0, 1/5)", "equivalent_wavevectors": 8, "frequency_cm-1": 46, "speed_km_per_s": 5.1, "lifetime_ps": 7.2, "percent_of_heat": 5.8}, {"branch": 2, "at": "q = (1/9, 0, 1/5)", "equivalent_wavevectors": 8, "frequency_cm-1": 28, "speed_km_per_s": 3.3, "lifetime_ps": 12, "percent_of_heat": 4.1}, {"branch": 2, "at": "q = (1/9, 0, 0)", "equivalent_wavevectors": 4, "frequency_cm-1": 22, "speed_km_per_s": 4.0, "lifetime_ps": 12, "percent_of_heat": 3.8}, {"branch": 1, "at": "q = (1/9, 0, 0)", "equivalent_wavevectors": 4, "frequency_cm-1": 16, "speed_km_per_s": 2.4, "lifetime_ps": 24, "percent_of_heat": 2.6}, {"branch": 3, "at": "q = (0, 0, 1/5)", "equivalent_wavevectors": 2, "frequency_cm-1": 26, "speed_km_per_s": 4.2, "lifetime_ps": 17, "percent_of_heat": 2.6}, {"branch": 3, "at": "q = (1/9, 1/9, 1/5)", "equivalent_wavevectors": 8, "frequency_cm-1": 62, "speed_km_per_s": 4.9, "lifetime_ps": 3.7, "percent_of_heat": 2.5}, {"branch": 2, "at": "q = (1/9, 1/9, 1/5)", "equivalent_wavevectors": 8, "frequency_cm-1": 29, "speed_km_per_s": 2.8, "lifetime_ps": 10, "percent_of_heat": 2.3}], "heat_capacity_weighted_anharmonic_linewidth_percent_of_frequency": 6.8, "cubic_forces_at_classical_thermal_displacements_percent_of_harmonic": 23, "four_phonon_percent_of_heat_carrying_phonons_scattering": 16, "tunnelling_percent_of_conductivity": 32}, "ground_state": {"method": "r²SCAN", "program": "dft", "energy_above_hull_meV_per_atom": 80, "magnetic_order": "ferrimagnetic"}, "notes_on_the_results": {"notes": ["The conductivity would be 14% higher without four-phonon scattering, and unchanged in the relaxation-time approximation.", "Our own correction for the longest sound waves, which phono3py's mesh samples poorly, gives 10% of the conductivity.", "The grains' walls are taken to scatter every phonon. The conductivity in grains includes 0.61 W/(m K) of tunnelling, which was calculated again with the walls' scattering added to the modes' widths. The values by axis within one grain include tunnelling.", "Tunnelling isn't calculated again for the mean values without four-phonon scattering and with one isotope of each element, but is held at 0.61 W/(m K).", "By the fitted force constants, the lowest optical mode at Γ is 72 cm⁻¹, moving the atoms mostly along c, with 80% of its kinetic energy on Cu (73% on Cu1); and the lowest mode of the waves that double the cell, at the zone-boundary point q = (0, 0, 1), is 39 cm⁻¹, with 80% of its kinetic energy on F (48% on F1 and 32% on F2) and 18% on Cu (10% on Cu1). Under 40 cm⁻¹ the fit can be off by tens of cm⁻¹, and can hide a weak instability. A mode can be low because its atoms are heavy, so these shares needn't show which atom is held most loosely.", "At 300 K its phonons are strongly damped. Heat then also shifts their frequencies, which is left out, and can change the value by a third or more.", "A separate calculation of its harmonic spectrum, by frozen waves, found no imaginary mode at its own wavevectors.", "The remaining notes are on the crystal's structure and ground state.", "Its opposed Cu moments are equal, as in an antiferromagnet, and it counts as ferrimagnetic only because no symmetry relates their sites.", "Without a U, the gap in r²SCAN of a compound with moments on an open d shell can be several times too narrow."]}, "run_times": {"this_property": ["Drawing of randomly displaced supercells: 2 s on 4 vCPUs (Intel Xeon).", "r²SCAN single point, 122 runs (spin-polarised): from 8 s (36 atoms, 12 k-points) to 52 s (60 atoms, 24 k-points) on 16 vCPUs, summing to 42 min.", "PBEsol+U single point, 5 runs (12 atoms, spin-polarised): from 9 s (32 k-points, light settings) to 42 s (245 k-points) on 4 vCPUs (Intel Xeon), summing to 89 s.", "PBEsol+U search for the lowest filling of the orbitals, 2 runs (12 atoms, 16 k-points, spin-polarised, light settings): 7 to 14 s each on 4 vCPUs (Intel Xeon).", "PBEsol+U relaxation (12 atoms, 4×4×4 k-mesh, spin-polarised, 7 steps): 23 s on 4 vCPUs (Intel Xeon).", "PBEsol+U single point with band energies (12 atoms, 245 k-points, bands at 83 k-points, spin-polarised): 17 s on 16 vCPUs (AMD EPYC).", "PBEsol+U single point with band energies (12 atoms, 245 k-points, bands at 34 k-points, spin-polarised): 42 s on 4 vCPUs (Intel Xeon).", "PBEsol+U DFPT permittivity and Born charges with their ground state (12 atoms, 75 k-points, further k-points of its own for the field's response, spin-polarised): 18 s on 16 vCPUs (AMD EPYC).", "phono3py and FourPhonon, phonon Boltzmann transport with three-phonon scattering and randomly sampled four-phonon processes, after a fit of force constants to given forces (12 atoms, 810 three-phonon q-points): 4.2 min on 16 vCPUs (AMD EPYC).", "Together these used 13 vCPU-hours."]}}